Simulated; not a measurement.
{"formula": "Rb2NaAsF6", "space_group": "Fm-3m", "property": "refractive index and optical absorption", "method": {"name": "r²SCAN by independent particles, moved to HSE06's gap, without excitons, local fields, phonons or spin–orbit coupling", "program": "dft", "known_error": "In our tests on 54 crystals with direct gaps over 1.2 eV, it missed the refractive index measured below the gap by 3% on average, while Abbe numbers were about a quarter too high, and absorption near the edge was often only half the measured."}, "notes": ["The onsets rest on HSE06's gap, which is too narrow in such halides, and leave out excitons, which lower a real edge and so take back part of that error. In our tests on five, that gap lay from 1.5 eV under the measured edge of absorption to 0.3 above it.", "The remaining notes are on the crystal's structure and ground state.", "The gap of a halide in r²SCAN is typically 25 to 35% too narrow, by our tests."], "values": {"refractive_index_at_long_wavelengths": 1.57, "electronic_permittivity": 2.47, "refractive_index_at_589_nm": 1.59, "abbe_number": 41, "onset_of_direct_absorption_at_1_per_μm_eV": 6.08, "onset_above_band_gap_eV": 0.1, "onset_of_direct_absorption_at_10_per_μm_eV": 6.12, "direct_absorption_at_589_nm_per_μm": 0, "efficiency_of_an_ideal_solar_cell_0.5_μm_thick_by_direct_absorption_percent": 0.0}, "structure": {"cell": {"a": 8.628}, "sites": [["Rb", "8c", 0.25, 0.25, 0.25], ["Na", "4a", 0, 0, 0], ["As", "4b", 0.5, 0.5, 0.5], ["F", "24e", 0.2617, 0, 0]], "relaxed_in": "r²SCAN", "starting_structure": "a calculated one from the Materials Project"}, "ground_state": {"method": "r²SCAN", "program": "dft", "energy_above_hull_meV_per_atom": 47, "magnetic_order": "none"}, "notes_on_the_results": {"notes": ["Every transition is moved up by 0.97 eV, which makes the least direct gap 6.08 eV, as in HSE06. The band gap in HSE06 is 5.99 eV, and without phonons nothing is absorbed between the two.", "The transition across r²SCAN's least direct gap, at L, is allowed: its Kane energy 2|p|²/m is 1.81 eV, as a mean over polarisations.", "Up to 13 eV, the mean ε₂, smoothed by 0.1 eV, has peaks of 6.8 at 6.8 eV, 4.3 at 10.5 eV and 1.5 at 12.8 eV."]}, "run_times": {"this_property": ["HSE06 single point with band energies (10 atoms, 3×3×3 k-mesh, bands at 3 k-points): 5 s on 16 vCPUs (Intel Xeon).", "r²SCAN single point with independent-particle optics (10 atoms, 5×5×5 k-mesh, 76 bands, k·p interpolation between the k-points): 11 s on 4 vCPUs (Intel Xeon).", "r²SCAN single point with independent-particle optics (10 atoms, 5×5×5 k-mesh, 1 k-point for the optics, 21 empty bands): 8 s on 4 vCPUs (Intel Xeon).", "Together these used 2.6 vCPU-minutes."]}}